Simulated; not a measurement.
{"formula": "KNaLaNbO5", "space_group": "P4/nmm", "property": "point defect", "of": {"defect": "F on O's site", "site": ["O", "8j", 0.0216, 0.0216, 0.6762]}, "method": {"name": "DD-RSH-CAM supercell at one k-point, with the atoms held where r²SCAN left them after a search in PBEsol, and corrected for its size", "program": "VASP 6.6.1, with our DFT code for the band gap and the permittivities, and pydefect 0.10.1 for the correction", "known_error": "Seventeen donors' levels were 0.19 eV from measured ones on average, but the six deeper than 0.1 eV were 0.4 off and the worst 1.7."}, "notes": ["Charges from +1 to −1 were calculated, in a supercell of 72 atoms whose images lie 11.6 Å apart. There, at one mean-value k-point, away from Γ, VASP relaxed twelve defect structures with PBEsol, and then, with r²SCAN, the best at each charge that the defect held. A relaxation stops, often at its first step in the second functional, once it is predicted to gain under 4 meV more in the first or 8 meV in the second, and that gain is counted. One that runs out of steps may have up to 50 meV left. The size correction (after Kumagai and Oba) uses a static permittivity of 13.7 to 13.9 by axis. Of two sites it is on the one that is lowest at a charge of +1, by 1.06 eV in PBEsol. Its other charges were started only there, and on another site its levels may differ.", "VASP then ran DD-RSH-CAM on four of the defect's structures and on the perfect cell, with the atoms held. Those are the states that were stable in r²SCAN or might become so, and the hybrid hasn't tested any other charge. The valence-band top is the perfect cell's highest level, moved by r²SCAN's step from its k-point to the true top, and the gap of 6.8 eV is DD-RSH-CAM's by our DFT code. DD-RSH-CAM's share of exact exchange falls from 100% at short range to 30% at long range, which is the inverse of the crystal's electronic permittivity, and is half way between at 0.4 Å. Where a band edge is made of d levels whose shell isn't full, DD-RSH-CAM's gap can be far too wide: by 1 to 3 eV in the monoxides from MnO to NiO (Liu et al., 2020, J. Phys.: Condens. Matter 32, 015502). In our tests it is 0.7 eV too wide in TiO₂, whose shell is empty, and in LiCoO₂, whose cobalt has no moment, it is 6.5 eV where HSE06 gives 4.2.", "Only the nearest neighbours are listed, so longer bonds may be left out.", "The remaining notes are on the crystal's structure and ground state.", "In a wide-gap oxide of Ti, V, Nb, Ta, Mo or W, the gap in r²SCAN is typically 0 to 15% below the measured edge of absorption, by our tests."], "caution": "Some of these results are doubtful; see the notes after them.", "values": {"host_band_gap_eV": 6.76, "stable_charges": [1, 0, -1], "further_charges_may_be_stable": true, "transition_levels": [{"charges": "+1/0", "above_valence_band_eV": 5.57, "below_conduction_band_eV": 1.19}, {"charges": "0/-1", "above_valence_band_eV": 6.51, "below_conduction_band_eV": 0.25}]}, "structure": {"origin_choice": 2, "cell": {"a": 5.796, "c": 8.271}, "sites": [["K", "2a", 0.75, 0.25, 0], ["Na", "2c", 0.25, 0.25, 0.2413], ["La", "2b", 0.75, 0.25, 0.5], ["Nb", "2c", 0.25, 0.25, 0.747], ["O", "2c", 0.25, 0.25, 0.9686], ["O", "8j", 0.0216, 0.0216, 0.6762]], "relaxed_in": "r²SCAN", "starting_structure": "a measured one from the Crystallography Open Database"}, "ground_state": {"method": "r²SCAN", "program": "our DFT code", "energy_above_hull_meV_per_atom": 0, "magnetic_order": "none"}, "notes_on_the_results": {"notes": ["As the Fermi level rises through the gap, the defect's charge goes from +1 to 0, then −1. (+1/0) lies 5.57 eV above the valence-band top and 1.19 eV below the conduction-band bottom. (0/−1) lies 6.51 eV above the valence-band top and 0.25 eV below the conduction-band bottom.", "Counting from the valence-band top, the study from r²SCAN's energies, in HSE06's gap of 5.1 eV, has (+1/0) at 3.80 eV. That puts (+1/0) 1.26 eV below HSE06's conduction-band bottom. That study's energy at a charge of 0 isn't plain r²SCAN's, whose self-interaction tends to spread a carrier. The trapped electron's energy is taken from its orbital, as calculated in the same structure without that carrier.", "At a charge of +1, it has 1 Na at 2.19 Å, 1 Nb at 2.22 Å, 2 O at 2.65 Å and 2 La at 2.78 Å, where O had 1 Nb at 1.96 Å, 1 Na at 2.33 Å, 2 La at 2.52 Å and 2 O at 2.65 Å, and lies 0.3 Å off the site. At a charge of 0, with one unpaired electron and 85% of the atoms' spin on one Nb, it has 1 Na at 2.19 Å, 1 Nb at 2.20 Å and 2 La at 2.73 Å, where O had 1 Nb at 1.96 Å, 1 Na at 2.33 Å and 2 La at 2.52 Å, and lies 0.3 Å off the site. At a charge of −1, it has 1 Na at 2.14 Å, 1 Nb at 2.30 Å, 2 La at 2.72 Å and 2 K at 2.87 Å, where O had 1 Nb at 1.96 Å, 1 Na at 2.33 Å and 2 La at 2.52 Å, and lies 0.5 Å off the site.", "At a charge of −1, DD-RSH-CAM leaves a force of 0.8 eV/Å, net of any in the perfect cell, on an atom, so that state might gain up to some tenths of an eV by relaxing. With self-interaction taken out, the study in r²SCAN traps an electron 1.26 eV from the conduction-band bottom, at a charge of 0. Methods can differ by half an eV or more on such a carrier, even on one structure.", "Much of the conduction-band bottom lies on La, whose 4f levels r²SCAN misplaces, so the defect's levels are less sure than usual.", "No starting structure put a second electron into the first one's distortion, so a state with two may lie lower than any here, which would deepen its level or add one.", "In the study in r²SCAN, the last electron at a charge of −1 is bound hardly more deeply, if at all, than one that traps itself in the perfect crystal, which gains 0.66 eV with its self-interaction avoided. So it may belong or pass to the host, and that charge may not be stable."]}, "run_times": {"this_property": ["Our DFT code, r²SCAN DFPT permittivity and Born charges with their ground state (18 atoms, 36 k-points, further k-points of its own for the field's response): 12 s on 16 vCPUs (AMD EPYC).", "Our DFT code, RPA@r²SCAN dielectric matrix at one q-point with its ground state (18 atoms, 2 k-points, 1,159 empty bands, 150 eV screening cutoff): 23 s on 16 vCPUs (AMD EPYC).", "Our DFT code, DD-RSH-CAM single point (18 atoms, 32 k-points): 48 s on 16 vCPUs (AMD EPYC).", "Our DFT code, r²SCAN single point (18 atoms, 36 k-points): 7 s on 4 vCPUs (Intel Xeon 6975P-C).", "Our DFT code, HSE06 single point (18 atoms, 32 k-points): 42 s on 16 vCPUs (AMD EPYC).", "Our DFT code, r²SCAN single point with band energies (18 atoms, 64 k-points, bands at 4 k-points): 12 s on 4 vCPUs (AMD EPYC).", "Our DFT code, r²SCAN DFPT Γ-point phonons, permittivity and Born charges with their ground state (18 atoms, 36 k-points, further k-points of its own for the field's response): 37 s on 16 vCPUs (AMD EPYC).", "pydefect, finite-size charge corrections, 17 runs: 2 to 3 s each on 4 vCPUs, summing to 39 s.", "Its runs, timed or not, include those on the perfect crystal, and the semilocal search for the defect's structures."]}}